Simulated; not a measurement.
{"formula": "Li2RhPtCd2In2", "space_group": "P-4m2", "property": "Bader charges", "method": {"name": "r²SCAN, with Bader's analysis of the density", "program": "our DFT code", "known_error": "In our tests on over 100 crystals, our DFT code's and VASP's mean charges of an element differed by 0.01 e in the median, and by about 0.3 e at most, in perchlorates, where our DFT code's match a calculation with all the electrons."}, "notes": ["A Bader charge is not an oxidation state: in a salt it's usually smaller, and in an alloy it also counts how the atoms share the space.", "Our own script averages the atoms' charges, and gives any maximum of the density on a bond between two like atoms of a non-metal or metalloid to those atoms.", "Electrons between the atoms, as in an electride, count as an atom's unless the density has a maximum there.", "The values leave out spin–orbit coupling."], "structure": {"cell": {"a": 4.555, "c": 6.548}, "sites": [["Li", "1a", 0, 0, 0], ["Li", "1c", 0.5, 0.5, 0.5], ["Rh", "1b", 0.5, 0.5, 0], ["Pt", "1d", 0, 0, 0.5], ["Cd", "2g", 0, 0.5, 0.2464], ["In", "2g", 0, 0.5, 0.7561]], "relaxed_in": "r²SCAN", "starting_structure": "a calculated one from the Open Quantum Materials Database"}, "values": {"mean_charges_e": {"Li": 0.86, "Rh": -1.01, "Pt": -1.32, "Cd": 0.08, "In": 0.23}, "mean_basin_volumes_Å3": {"Li": 3.5, "Rh": 22.2, "Pt": 25.4, "Cd": 19.8, "In": 20.9}}, "ground_state": {"method": "r²SCAN", "program": "our DFT code", "energy_above_hull_meV_per_atom": 2, "magnetic_order": "none"}, "run_times": {"this_property": ["Our DFT code, r²SCAN single point with Bader charges (8 atoms, 640 k-points): 32 s on 4 vCPUs (Intel Xeon)."]}}